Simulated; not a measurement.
{"formula": "GeSe2", "space_group": "I-42d", "property": "a dopant's or impurity's charge states, levels and formation energy", "of": {"defect": "Pb on Ge's site"}, "series": ["Guests on Ge's site in GeSe2 (I-42d)", "Pb on Ge's site in different crystals"], "results": {"r²SCAN+rVV10": {"method": {"name": "r²SCAN+rVV10 supercell at one k-point, searched from several starting structures in PBEsol, corrected for its size, and set against HSE06's band edges, with the energies of the states that are stable or nearly so from a larger supercell of 96 atoms", "program": "VASP 6.6.1 for the supercells and the alignment of the band edges, and our DFT code for the host's permittivities, gap in HSE06 and competing phases, with our own scripts for the search, the relaxations and the size correction", "known_error": "As it's run here, against 16 measured levels of s and p elements on a site (12 in Si or Ge), this method was 0.09 eV off on average, or 7% of the gap (34% at worst), where guessing mid-gap is 31% off. That passed our mark. It gave no value for 2 more. The tests of the method as it's run here weren't blind: the calculation, and our rules for which values count, were refined after results on those cases had been seen, though nothing was fitted to them. Formation energies were checked only for 8 interstitial 3d metals in Si, and were 0.43 eV (16%) from measured ones on average, and mostly too low.", "formation_energies": "They are VASP's, all lowered by 0.01 eV, which is our DFT code's difference from it on single points at a charge of 0, each with its own elements. That is because VASP's PAW files here are lighter."}, "values": {"host_band_gap_in_HSE06_eV": 2.38, "stable_charges": [0, -2], "further_charges_may_be_stable": true, "transition_levels": [{"charges": "0/-2", "above_valence_band_eV": 1.56, "below_conduction_band_eV": 0.81}], "formation_energy_with_fermi_level_at_valence_band_top_eV": {"+2": 1.41, "+1": 1.58, "0": 1.18, "-1": 2.75, "-2": 4.31}, "formation_energy_with_fermi_level_in_mid_gap_eV": 1.18, "growth_for_these_energies": {"favours_the_defect": "most", "chemical_potentials_from_elements_at_0_K_eV": {"Pb": -1.36, "Ge": -0.9}, "in_equilibrium_with": ["elemental Se", "solid PbGeSe₃ (structure by analogy)"]}}, "bader_charges": {"method": "Bader's partition of r²SCAN+rVV10's density in our DFT code, on VASP's structures and spins, in units of e. They are usually much smaller than formal charges.", "by_the_cell's_charge": {"0": {"guest": 0.95, "atom_that_it_replaces": 1.01, "nearest_neighbours": [{"element": "Se", "count": 4, "mean_charge": -0.49, "in_the_perfect_crystal": -0.5}]}, "−2": {"guest": 0.84, "atom_that_it_replaces": 1.01, "nearest_neighbours": [{"element": "Se", "count": 4, "mean_charge": -0.61, "in_the_perfect_crystal": -0.5}]}}}, "second_code": {"method": "Our DFT code repeated the stable states in r²SCAN+rVV10 as single points on VASP's structures and spins, with its own PAW files and its own energies of the elements. It then searched each for a lower electronic state, with the spin free and the atoms held. The structures, the band edges, any change in a larger supercell and any hydrogen-like estimate are taken from the first calculation, so those aren't checked.", "levels_above_valence_band": {"(0/−2)": {"VASP_eV": 1.56, "dft_eV": 1.57, "difference_as_percent_of_the_gap": 0.1}}, "formation_energy_from_the_elements_in_mid_gap": {"VASP_eV": 0.72, "dft_eV": 0.72, "difference_as_percent": -0.6}, "search_by_charge": {"0": "It found no state more than 0.05 eV lower.", "−2": "It found no state more than 0.05 eV lower."}}, "g0w0": {"method": "Our DFT code ran G₀W₀ from r²SCAN, without spin–orbit coupling, on the host's own cell, with a k-mesh of 4×4×4, and on the defect's closed shells, with the supercell's 48 sites and one k-point. A closed shell's quasiparticle gives the level with the atoms held, and our own code corrects that for the cell's size, taking its charge as a point. VASP's energy of the relaxation that follows is added where an electron leaves, and subtracted where one arrives. A level that takes several electrons at once is the mean of its steps. These levels weren't converged in the cell's size or checked against measurements, and a d or f level can depend strongly on the functional from which G₀W₀ starts.", "host's_gap_eV": 2.7, "levels": {"(0/−2)": {"r²SCAN+rVV10's_level_as_percent_of_HSE06's_gap": 66, "G₀W₀'s_level_above_its_valence_band_eV": 1.74, "as_percent_of_its_gap": 65, "steps": [{"from_charge": 0, "to_charge": -1, "G₀W₀'s_level_with_the_atoms_held_eV": 2.12, "r²SCAN+rVV10's_relaxation_energy_eV": 0.38}, {"from_charge": -2, "to_charge": -1, "G₀W₀'s_level_with_the_atoms_held_eV": 1.31, "r²SCAN+rVV10's_relaxation_energy_eV": 0.45, "change_in_a_larger_supercell_eV": -0.01}]}}}}, "HSE06": {"method": {"name": "HSE06 supercell at one k-point, with the atoms relaxed from where r²SCAN+rVV10 left them after a search in PBEsol, and corrected for its size, with r²SCAN+rVV10's changes of energy in a larger supercell of 96 atoms", "program": "Our DFT code, after the semilocal runs in VASP 6.6.1, with our own scripts for the search, the relaxations and the size correction", "known_error": "As it's run here, against 18 measured levels of s and p elements on a site (13 in Si or Ge), this method was 0.08 eV off on average, or 9% of the gap (36% at worst), and mostly too high, where guessing mid-gap is 32% off. That passed our mark. The tests of the method as it's run here weren't blind: the calculation, and our rules for which values count, were refined after results on those cases had been seen, though nothing was fitted to them."}, "values": {"host_band_gap_eV": 2.45, "stable_charges": [0, -2], "further_charges_may_be_stable": true, "transition_levels": [{"charges": "0/-2", "above_valence_band_eV": 1.71}]}}, "DD-RSH-CAM": {"method": {"name": "DD-RSH-CAM supercell at one k-point, with the atoms relaxed from where r²SCAN+rVV10 left them after a search in PBEsol, and corrected for its size, with r²SCAN+rVV10's changes of energy in a larger supercell of 96 atoms", "program": "Our DFT code, after the semilocal runs in VASP 6.6.1, with our own scripts for the search, the relaxations and the size correction", "known_error": "As it's run here, against 16 measured levels of s and p elements on a site (13 in Si or Ge), this method was 0.10 eV off on average, or 10% of the gap (42% at worst), and mostly too high, where guessing mid-gap is 31% off. That passed our mark. It gave no value for 2 more. The tests of the method as it's run here weren't blind: the calculation, and our rules for which values count, were refined after results on those cases had been seen, though nothing was fitted to them."}, "values": {"host_band_gap_eV": 2.85, "stable_charges": [2, 0, -2], "further_charges_may_be_stable": true, "transition_levels": [{"charges": "+2/0", "above_valence_band_eV": 0.12, "below_conduction_band_eV": 2.73}, {"charges": "0/-2", "above_valence_band_eV": 1.96, "below_conduction_band_eV": 0.89}]}}}, "formation_energy_from_the_elements_in_mid_gap": {"about": "The guest comes from its element at 0 K, and any atom that it replaces returns to its own, so no compound limits their chemical potentials. The Fermi level is in the middle of HSE06's gap, and each method has its own lowest charge there. The elements have r²SCAN's structures and magnetic orders in each method, but for weak moments and moves worth under 0.05 eV, and any change that r²SCAN found in a larger supercell is added in each. Unless it's noted otherwise, the r²SCAN and rev-vdW-DF2 values are VASP's, shifted by our DFT code's difference from it on single points in r²SCAN. The HSE06 value comes from the same code and supercells as its levels, with no dispersion forces. The rev-vdW-DF2 value comes from single points in VASP on r²SCAN's structures and spins, at each charge within 0.5 eV of the lowest in r²SCAN. HSE06's and rev-vdW-DF2's formation energies haven't been checked against measurements.", "r²SCAN+rVV10": {"program": "VASP, shifted towards our DFT code", "charge": 0, "energy_eV": 0.72}, "HSE06": {"program": "our DFT code", "charge": 0, "energy_eV": 0.92, "by_charge_with_fermi_level_at_valence_band_top_eV": {"0": 0.92, "−2": 4.33}}, "rev-vdW-DF2": {"program": "VASP, shifted towards our DFT code", "charge": 0, "energy_eV": 0.79}, "agreement": {"on_the_sign": "they agree", "spread_eV": 0.2, "spread_as_percent_of_the_mean_size": 25}}, "explaining_quantities": {"about": "These are for the first supercell, and the charges that came out stable, except those whose energy is only an estimate. Each functional relaxes from the last one's structure, and stops once it's predicted to gain under 8 meV more (16 in r²SCAN, after its first step), so distances may be a few hundredths of an Å off its own minimum, or still the last one's. One k-point can split bonds that should be equal, by as much as 6% for a soft centre in a narrow gap, and so a splitting of that size doesn't show a real distortion. A guest's move off its site may be false too. Orbitals are Kohn–Sham ones at the supercell's one k-point, which misses the band edges, and count from that functional's own valence-band top with no correction for the cell's charge, so they aren't transition levels. The nearest atoms needn't all be bonded.", "host_band_edges_on_r²SCAN+rVV10's_structure_with_the_mean_potentials_aligned": {"r²SCAN+rVV10": {"valence_band_top_eV": 0.0, "conduction_band_bottom_eV": 1.8}, "HSE06": {"valence_band_top_eV": -0.28, "conduction_band_bottom_eV": 2.09}}, "host_static_permittivity_in_r²SCAN_principal_values": [9.4, 9.4, 10.5], "r²SCAN+rVV10": {"moments_and_shares": "within VASP's atomic spheres", "nearest_atoms_of_the_replaced_atom_Å": {"Se": [2.37, 2.37, 2.37, 2.37]}, "by_charge": {"0": {"no_atom_moved_in_this_functional": true, "nearest_atoms_Å": {"Se": [2.64, 2.64, 2.64, 2.65]}, "guest_off_its_site_Å": 0.05, "largest_move_of_a_host_atom_Å": 0.31, "the_cell's_moment_μB": 0, "highest_filled_orbital": {"eV": -0.07, "percent_on_the_guest": 1}, "lowest_empty_orbital": {"eV": 1.35, "percent_on_the_guest": 22}}, "-2": {"nearest_atoms_Å": {"Se": [2.82, 2.83, 2.87, 2.88, 3.46]}, "guest_off_its_site_Å": 0.58, "largest_move_of_a_host_atom_Å": 0.78, "the_cell's_moment_μB": 0, "highest_filled_orbital": {"eV": 0.54, "percent_on_the_guest": 16}, "lowest_empty_orbital": {"eV": 2.07, "percent_on_the_guest": 2}}}}, "HSE06": {"moments_and_shares": "Hirshfeld's and Voronoi's, in our DFT code", "nearest_atoms_of_the_replaced_atom_Å": {"Se": [2.36, 2.36, 2.36, 2.36]}, "by_charge": {"0": {"nearest_atoms_Å": {"Se": [2.61, 2.61, 2.61, 2.61]}, "guest_off_its_site_Å": 0.03, "largest_move_of_a_host_atom_Å": 0.28, "the_cell's_moment_μB": 0, "highest_filled_orbital": {"eV": -0.1, "percent_on_the_guest": 1}, "lowest_empty_orbital": {"eV": 2.06, "percent_on_the_guest": 18}}, "-2": {"nearest_atoms_Å": {"Se": [2.81, 2.82, 2.89, 2.9, 3.44]}, "guest_off_its_site_Å": 0.59, "largest_move_of_a_host_atom_Å": 0.82, "the_cell's_moment_μB": 0, "highest_filled_orbital": {"eV": 0.75, "percent_on_the_guest": 14}, "lowest_empty_orbital": {"eV": 2.73, "percent_on_the_guest": 2}}}}, "DD-RSH-CAM": {"moments_and_shares": "Hirshfeld's and Voronoi's, in our DFT code", "nearest_atoms_of_the_replaced_atom_Å": {"Se": [2.36, 2.36, 2.36, 2.36]}, "by_charge": {"+2": {"nearest_atoms_Å": {"Se": [2.75, 2.94, 2.96, 3.16, 3.39, 3.42]}, "guest_off_its_site_Å": 2.02, "largest_move_of_a_host_atom_Å": 1.59, "the_cell's_moment_μB": 0, "highest_filled_orbital": {"eV": 0.01, "percent_on_the_guest": 2}, "lowest_empty_orbital": {"eV": 1.93, "percent_on_the_guest": 8}}, "0": {"nearest_atoms_Å": {"Se": [2.6, 2.6, 2.6, 2.61]}, "guest_off_its_site_Å": 0.03, "largest_move_of_a_host_atom_Å": 0.26, "the_cell's_moment_μB": 0, "highest_filled_orbital": {"eV": -0.11, "percent_on_the_guest": 1}, "lowest_empty_orbital": {"eV": 2.5, "percent_on_the_guest": 19}}, "-2": {"nearest_atoms_Å": {"Se": [2.81, 2.82, 2.87, 2.88, 3.44]}, "guest_off_its_site_Å": 0.6, "largest_move_of_a_host_atom_Å": 0.81, "the_cell's_moment_μB": 0, "highest_filled_orbital": {"eV": 0.88, "percent_on_the_guest": 14}, "lowest_empty_orbital": {"eV": 3.15, "percent_on_the_guest": 2}}}}}, "structure": {"host": {"relaxed_in": "r²SCAN+rVV10", "relaxed_by": "our DFT code", "cell": {"a": 5.793, "c": 9.642}, "sites": [["Ge", "4a", 0, 0, 0], ["Se", "8d", 0.2477, 0.25, 0.125]], "starting_structure": "a calculated one from the Materials Project"}, "defect_in_r²SCAN+rVV10": {"supercell_vectors_Å": [[-11.586, 0.0, 0.0], [0.0, -11.586, 0.0], [-5.793, -5.793, 9.642]], "the_16_nearest_atoms_from_the_guest_by_charge_Å": {"0": [["Se", 1.65, 1.55, 1.37], ["Se", 1.62, -1.65, -1.28], ["Se", -1.6, -1.64, 1.33], ["Se", -1.6, 1.6, -1.38], ["Ge", 0.1, 2.92, 2.47], ["Ge", -2.96, 0.03, -2.46], ["Ge", 2.98, -0.14, -2.44], ["Ge", -0.06, -3.0, 2.45], ["Se", 1.49, 1.33, -3.57], ["Se", -1.38, 1.43, 3.57], ["Se", -1.46, -1.45, -3.56], ["Se", 1.4, -1.51, 3.58], ["Se", -1.39, 4.27, 1.2], ["Se", -4.3, -1.45, -1.18], ["Se", 1.46, 4.31, -1.21], ["Se", 4.35, 1.35, -1.21]], "-2": [["Se", 1.56, -1.62, -1.7], ["Se", -1.49, 1.61, -1.78], ["Se", 1.96, 2.02, 0.58], ["Se", -1.92, -2.06, 0.58], ["Se", -1.23, 1.51, 2.85], ["Se", 1.3, -1.58, 2.88], ["Ge", 0.33, 3.06, 1.82], ["Ge", -0.29, -3.1, 1.83], ["Ge", -2.83, 0.15, -2.93], ["Ge", 2.87, -0.21, -2.93], ["Se", 1.45, 1.35, -4.03], ["Se", -1.42, -1.42, -4.04], ["Se", -1.31, 4.34, 0.63], ["Se", 1.35, -4.39, 0.65], ["Se", -4.39, 1.41, 0.69], ["Se", 4.42, -1.49, 0.67]]}}}, "notes": {"on all the methods": ["Charges from +2 to −2 were calculated, in a supercell of 48 atoms whose images lie 11.6 Å apart. There, at one mean-value k-point, away from Γ, VASP relaxed 63 defect structures with PBEsol, and then, with r²SCAN+rVV10, the best at each charge that the defect held. A relaxation stops, often at its first step in the second functional, once it is predicted to gain under 4 meV more in the first or 8 meV in the second (16 after its first step), and that gain is counted. One that runs out of steps may have up to 50 meV left. The size correction (after Kumagai and Oba) uses a static permittivity of 9.4 to 10.5 by axis. Of the structures in PBEsol, 36 began from random distortions, at charges of +2, +1, 0, −1 and −2, and 23 of these came to no usable end. Where PBEsol left other forms near the best there, the lowest few were relaxed in r²SCAN+rVV10 too. Last, eleven in PBEsol began from the best structure of a nearby charge. That stage found no clearly lower state that is counted.", "An electron that might trap itself beside it wasn't sought.", "Only the nearest neighbours are listed, so longer bonds may be left out.", "Every value leaves out spin–orbit coupling, which in r²SCAN+rVV10 narrows the host's gap by 0.06 eV (4%).", "The host was relaxed with its symmetry kept. On a coarser k-mesh that both codes took, VASP's gap with the supercell's PAW files differs from our DFT code's in HSE06 by +0.000 eV (+0.0%), and in DD-RSH-CAM by −0.019 eV (−0.7%).", "DD-RSH-CAM's share of exact exchange comes from the electronic permittivity in r²SCAN, and wasn't made self-consistent. Fitted to the screening in the random-phase approximation on r²SCAN's bands, its inverse range is 1.19 Å⁻¹.", "The search can still miss a lower structure. In 91 settled defects of a random sample, twelve further random starting structures at each charge that they held lowered the least energy at some Fermi level by over 0.1 eV in 11, in r²SCAN's first supercell. The median of those falls was 0.4 eV (17% of the gap), and the largest 1.9 eV. Counting unstable charges too, 27 of 424 states fell by over 0.1 eV. This record's values include no such further random structures.", "To scale any error here, 0.1 eV is 4.2% of this crystal's gap in HSE06. The tests and other runs of ours that the methods' notes cite mostly used earlier builds of the programs."], "on r²SCAN+rVV10": ["Aligned by the mean electrostatic potential, HSE06's valence-band top lies 0.28 eV below r²SCAN+rVV10's, and its conduction-band bottom 0.29 eV above r²SCAN+rVV10's, whose gap is 1.80 eV with the supercell's settings. Unless it is said below, a deep level stays put while those edges move, so its depth changes by that edge's shift.", "With r²SCAN+rVV10, VASP also relaxed the states that are stable or nearly so in a larger supercell, of 96 atoms whose images lie 15.1 Å apart, and corrected them likewise. That changed their energies by +0.01 eV at +2, 0.00 eV at 0, −0.01 eV at −1 and −0.02 eV at −2. The results include those changes, while the structures and the relaxation that follows a capture are the first cell's. Any other charge takes the change of the nearest one that was repeated. Counting from the valence-band top, the first cell alone gave (0/−2) at 1.57 eV.", "The level (0/−2) takes more than one electron at once, but there the charge −1 lies 0.01 eV higher, so near that a negative U isn't shown. No positive state was found to be stable in the gap (though the crossing (+2/0) lies only 0.12 eV inside the valence band).", "At a charge of 0, it has 4 Se at 2.64 Å, where Ge had 4 Se at 2.37 Å. At a charge of −2, it has 4 Se at 2.82 to 2.88 Å, where Ge had 4 Se at 2.37 Å, and lies 0.6 Å off the site, and 2 Se atoms have moved 0.8 Å away from the defect's site.", "At a charge of +2 it or the atoms near it can rearrange, but the best such structure that was found misses being stable by 0.23 eV where it comes nearest: it has 5 Se at 2.77 to 3.37 Å, where Ge had 4 Se at 2.37 Å (of which 1 Se is now 3.47 Å away), and lies 2.1 Å off the site, and one Se atom has moved 1.6 Å away from the defect's site, and two Se have formed a bond of 2.41 Å.", "Of that relaxation, 0.05 eV is the correction for the cell's size, mostly for the ions' polarisation beyond it. The motion and its forces are only those within the cell. By the forces that set off that motion, the phonons' mean energy is 15 meV, and so the Huang–Rhys factor is 30. That makes the band 0.19 eV wide at half its height in the cold, and 0.36 eV at 300 K. The two states' parabolas cross 0.69 eV up, which is the classical barrier to capture without light. Any error in HSE06's gap passes into these energies. That isn't among the levels above, since the state at a charge of −1 misses being stable by 0.01 eV where it comes nearest. In that state, with one unpaired electron and 82% of the atoms' spin on four Se and one Pb, it has 4 Se at 2.75 to 2.79 Å, where Ge had 4 Se at 2.37 Å, and lies 0.3 Å off the site. Stiff modes rule the phonons' mean energy, so the Huang–Rhys factor is a lower bound. In our tests of an earlier version of this method in GaN, emission peaks were 0.15 to 0.9 eV too low, or 4 to 26% of its gap.", "Spin–orbit coupling is left out, and could move a level in the 6p shell of Pb by half an eV or more, though hardly one in its 6s shell.", "With the Fermi level less than 0.22 eV below the conduction-band bottom its energy is below zero, so it would form until it had pushed the Fermi level back.", "The chemical potentials rest on energies at 0 K in r²SCAN+rVV10, by our DFT code, of the elements, the host and any competing phases, each relaxed within its symmetry and searched for lower magnetic states in small cells. Those phases were picked from lists of known and predicted crystals by earlier calculations and learned potentials' estimates, so one may have been missed. Unmeasured cells that seem to be only the host with a little of the guest weren't counted.", "The potentials depend on a compound of which our lists have no measured structure. If it isn't really so stable, the defect would usually cost less."], "on HSE06": ["Our DFT code then relaxed the perfect cell and five of the defect's structures in HSE06, on the same lattice but without dispersion forces. The perfect cell's atoms moved by up to 0.02 Å, which gained 0.05 eV, and the defect's structures were given the same moves beforehand. The valence-band top and the gap of 2.44 eV are HSE06's by our DFT code for the crystal's own cell, whose atoms were relaxed likewise, but on a k-mesh and with its symmetry kept. That widened the gap by 0.07 eV.", "At each structure's end our DFT code searched for a lower electronic state, with the net spin free. The atoms were held in that search, so it can miss a state that is lower only once they have moved. For the states that count it found none more than 0.03 eV lower.", "With r²SCAN+rVV10, VASP also relaxed the states that are stable or nearly so in a larger supercell, of 96 atoms whose images lie 15.1 Å apart, and corrected them likewise. That changed their energies by +0.01 eV at +2, 0.00 eV at 0, −0.01 eV at −1 and −0.02 eV at −2. HSE06 wasn't run in that cell, and its energies at those charges are given the same changes. Any other charge takes the change of the nearest one that was repeated.", "As the Fermi level rises through the gap, the defect's charge goes from 0 to −2. (0/−2) lies 1.71 eV above the valence-band top and 0.74 eV below the conduction-band bottom. It takes more than one electron at once, but there the charge −1 lies 0.02 eV higher, so near that a negative U isn't shown. No positive state was found to be stable in the gap (though the crossing (+2/0) lies only 0.04 eV inside the valence band).", "At a charge of 0, it has 4 Se at 2.61 Å, where Ge had 4 Se at 2.36 Å. At a charge of −2, it has 4 Se at 2.81 to 2.90 Å, where Ge had 4 Se at 2.36 Å, and lies 0.6 Å off the site, and 2 Se atoms have moved 0.8 Å away from the defect's site.", "At a charge of +2 it can rearrange, but the best such structure that was found misses being stable by 0.08 eV where it comes nearest: it has 4 Se at 2.75 to 3.16 Å, where Ge had 4 Se at 2.36 Å (of which 1 Se is now 3.42 Å away), and lies 2.0 Å off the site, and one Se atom has moved 1.6 Å away from the defect's site, and two Se have formed a bond of 2.37 Å.", "The defect's own relaxation in HSE06 gained 0.04 eV at +2, 0.04 eV at +1, 0.01 eV at 0, 0.02 eV at −1 and 0.03 eV at −2.", "The following capture's numbers are only for information, and aren't settled, since one of its two states isn't counted as stable. At a charge of −2 the defect can capture a hole from the valence-band top, which frees 1.69 eV. The atoms then move, by 7.4 amu^½ Å in mass-weighted distance, and give 0.49 eV to phonons, so the emission peaks at 1.20 eV. Of that relaxation, 0.06 eV is the correction for the cell's size, mostly for the ions' polarisation beyond it. The motion and its forces are only those within the cell. By the forces that set off that motion, the phonons' mean energy is 15 meV, and so the Huang–Rhys factor is 32. That makes the band 0.20 eV wide at half its height in the cold, and 0.38 eV at 300 K. The two states' parabolas cross 0.74 eV up, which is the classical barrier to capture without light. Any error in HSE06's gap passes into these energies. This capture is at the level (−1/−2), 1.69 eV above the valence-band top and 0.76 eV below the conduction-band bottom. That isn't among the levels above, since the state at a charge of −1 misses being stable by 0.02 eV where it comes nearest. In that state, with one unpaired electron and 80% of the atoms' spin on four Se and one Pb, it has 4 Se at 2.73 to 2.76 Å, where Ge had 4 Se at 2.36 Å, and lies 0.3 Å off the site.", "Spin–orbit coupling is left out, and could move a level in the 6p shell of Pb by half an eV or more, though hardly one in its 6s shell.", "HSE06 often makes so wide a gap too narrow, by a few tenths of an eV or, in the widest, by over 2 eV, so levels may lie further from one edge or both than is given, and one just inside the true gap may be missed."], "on DD-RSH-CAM": ["Our DFT code then relaxed the perfect cell and five of the defect's structures in DD-RSH-CAM, on the same lattice but without dispersion forces. The perfect cell's atoms moved by up to 0.02 Å, which gained 0.07 eV, and the defect's structures were given the same moves beforehand. The valence-band top and the gap of 2.85 eV are DD-RSH-CAM's by our DFT code for the crystal's own cell, whose atoms were relaxed likewise, but on a k-mesh and with its symmetry kept. That widened the gap by 0.09 eV. DD-RSH-CAM's share of exact exchange falls from 100% at short range to 14% at long range, which is the inverse of the crystal's electronic permittivity, and is half way between at 0.4 Å.", "At each structure's end our DFT code searched for a lower electronic state, with the net spin free. The atoms were held in that search, so it can miss a state that is lower only once they have moved. For the states that count it found none more than 0.03 eV lower.", "With r²SCAN+rVV10, VASP also relaxed the states that are stable or nearly so in a larger supercell, of 96 atoms whose images lie 15.1 Å apart, and corrected them likewise. That changed their energies by +0.01 eV at +2, 0.00 eV at 0, −0.01 eV at −1 and −0.02 eV at −2. DD-RSH-CAM wasn't run in that cell, and its energies at those charges are given the same changes. Any other charge takes the change of the nearest one that was repeated.", "As the Fermi level rises through the gap, the defect's charge goes from +2 to 0, then −2. (+2/0) lies 0.12 eV above the valence-band top and 2.73 eV below the conduction-band bottom. It takes more than one electron at once (negative U), and there the charge +1 lies 0.34 eV higher. (0/−2) lies 1.96 eV above the valence-band top and 0.89 eV below the conduction-band bottom. It takes more than one electron at once, but there the charge −1 lies 0.02 eV higher, so near that a negative U isn't shown.", "That puts (0/−2) 0.81 eV below HSE06's conduction-band bottom.", "At a charge of 0, it has 4 Se at 2.60 Å, where Ge had 4 Se at 2.36 Å. At a charge of +2, it has 4 Se at 2.75 to 3.16 Å, where Ge had 4 Se at 2.36 Å (of which 1 Se is now 3.42 Å away), and lies 2.0 Å off the site, and one Se atom has moved 1.6 Å away from the defect's site, and two Se have formed a bond of 2.37 Å. At a charge of −2, it has 4 Se at 2.81 to 2.88 Å, where Ge had 4 Se at 2.36 Å, and lies 0.6 Å off the site, and 2 Se atoms have moved 0.8 Å away from the defect's site.", "The defect's own relaxation in DD-RSH-CAM gained 0.04 eV at +2, 0.04 eV at +1, 0.02 eV at 0, 0.02 eV at −1 and 0.04 eV at −2.", "The following capture's numbers are only for information, and aren't settled, since one of its two states isn't counted as stable. At a charge of −2 the defect can capture a hole from the valence-band top, which frees 1.94 eV. The atoms then move, by 7.2 amu^½ Å in mass-weighted distance, and give 0.46 eV to phonons, so the emission peaks at 1.47 eV. Of that relaxation, 0.07 eV is the correction for the cell's size, mostly for the ions' polarisation beyond it. The motion and its forces are only those within the cell. By the forces that set off that motion, the phonons' mean energy is 16 meV, and so the Huang–Rhys factor is 29. That makes the band 0.20 eV wide at half its height in the cold, and 0.37 eV at 300 K. The two states' parabolas cross 1.2 eV up, which is the classical barrier to capture without light. Any error in DD-RSH-CAM's gap passes into these energies. This capture is at the level (−1/−2), 1.94 eV above the valence-band top and 0.91 eV below the conduction-band bottom. That isn't among the levels above, since the state at a charge of −1 misses being stable by 0.02 eV where it comes nearest. In that state, with one unpaired electron and 70% of the atoms' spin on three Se and one Pb, it has 4 Se at 2.72 to 2.76 Å, where Ge had 4 Se at 2.36 Å, and lies 0.3 Å off the site.", "Spin–orbit coupling is left out, and could move a level in the 6p shell of Pb by half an eV or more, though hardly one in its 6s shell. That near the valence-band top, and at so high a charge, (+2/0) may not lie in the gap at all, given the error of the correction for the cell's size.", "At a charge of +2 it has moved so far that it is really an interstitial beside a vacancy.", "This Pb has no valence electron left to give once the defect's charge is 0, so at +2 the further holes are on the host's atoms."]}, "run_times": ["HSE06 single point, with a search for lower states, in our DFT code, 2 runs (48 atoms): 146 to 382 s each on 8 vCPUs (AMD EPYC, Intel Xeon).", "HSE06 relaxation, with a search for lower states, in our DFT code, 6 runs (48 atoms): 101 to 1,114 s each on 8 vCPUs (AMD EPYC, Intel Xeon).", "HSE06 band edges of the host in our DFT code (6 atoms): 10 s on 16 vCPUs (AMD EPYC).", "HSE06 relaxation of the host's own cell in our DFT code (6 atoms): 11 s on 8 vCPUs (AMD EPYC).", "HSE06 band edges of the host in our DFT code (6 atoms): 81 s on 8 vCPUs (Intel Xeon).", "DD-RSH-CAM single point, with a search for lower states, in our DFT code, 2 runs (48 atoms): 196 to 285 s each on 8 vCPUs (AMD EPYC).", "DD-RSH-CAM relaxation, with a search for lower states, in our DFT code, 6 runs (48 atoms): 168 to 1,790 s each on 8 vCPUs (AMD EPYC, Intel Xeon).", "DD-RSH-CAM band edges of the host in our DFT code (6 atoms): 13 s on 16 vCPUs (AMD EPYC).", "DD-RSH-CAM relaxation of the host's own cell in our DFT code (6 atoms): 17 s on 8 vCPUs (AMD EPYC).", "DD-RSH-CAM band edges of the host in our DFT code (6 atoms): 32 s on 8 vCPUs (Intel Xeon).", "HSE06 single point of a reference in our DFT code, 2 runs (1 to 2 atoms): 15 to 16 s each on 8 vCPUs (AMD EPYC).", "r²SCAN+rVV10 single point, with a search for lower states, in our DFT code, 3 runs (48 atoms): 43 to 47 s each on 8 vCPUs (AMD EPYC).", "r²SCAN+rVV10 single point of a reference in our DFT code, 2 runs (1 to 2 atoms): 3 to 4 s each on 8 vCPUs (AMD EPYC).", "G₀W₀ of the host in our DFT code (6 atoms): 13 s on 16 vCPUs (AMD EPYC).", "G₀W₀ of a doped supercell in our DFT code, 2 runs (48 atoms): 67 to 175 s each on 16 vCPUs (AMD EPYC, Intel Xeon)."]}